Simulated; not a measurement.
{"formula": "MgB4", "space_group": "Pnma", "property": "barrier to an atom's migration", "of": {"atom": "Mg", "mechanism": "interstitial", "path": "the easiest"}, "method": {"name": "HSE06 in a supercell, on paths from nudged elastic bands in the learned potential PET-MAD", "program": "The DFT code, with UPET 0.3.1 and ASE 3.30 for the paths", "known_error": "In our tests on 21 barriers of charged defects in insulators, nearly all of them vacancies, HSE06 missed the measured one by 0.16 eV on average and was too low in 17, where r²SCAN missed by 0.13 eV; none of those defects was neutral."}, "notes": ["The barrier is the least energy, above the lowest form of one isolated interstitial, at which the hops that were found join into an endless path. The energy to make the interstitial, its binding to other defects, and zero-point motion are left out.", "The supercell has 80 atoms and repeats every 9.2 Å, with the crystal's lattice held. The supercell is neutral, but its interstitial may pass charge to the crystal's bands, and a real one may be charged. The lattice is r²SCAN's, and HSE06's own could give another barrier.", "The potential's own values, the hops' lengths and the size corrections come from structures that the learned potential PET-MAD relaxed and DFT didn't. The potential was trained on r²SCAN.", "Each energy has its own size correction, for the strain between the defect and its periodic copies, which the potential finds in a cell of 320 atoms.", "HSE06 samples the supercell's whole zone with a mesh of 9 k-points.", "For such a defect a potential can be much farther from DFT than for a simple ion in a salt.", "Fixed settings of the search for hops, unless a run says otherwise: BFGS relaxes the defect's forms to 0.015 eV/Å or for 150 steps, whichever comes first. A band starts with 5 to 9 images between its ends, and has springs of 1 eV/Å² and the improved tangent. FIRE moves it to 0.3 eV/Å or for 25 steps, and then, with its top image climbing and looser limits for the others, to 0.04 eV/Å or for 80 steps. A band that passes a resting place is split there. A top image that hasn't settled is then moved on its own, by BFGS. A hop is given up if its ends relax to other places, if over 0.12 eV/Å is left on its top image, or if an atom jumps over 2.2 Å between images. In a larger cell BFGS relaxes each form and saddle to 0.01 eV/Å or for 110 steps, with a saddle kept from moving along its band. Any band still running 120 minutes into the search is stopped, and so is any relaxation at 180 minutes.", "Fixed settings of DFT's correction of a hop: it takes up to 10 quasi-Newton steps, which start from the potential's force constants and move no atom over 0.2 Å. They end once the next is predicted to change the energy by under 0.02 eV, or 0.06 after the last that is allowed, and that change is added. A saddle whose first forces reach 0.15 eV/Å (rms) is also tested by a step off it, if any step is left. HSE06 takes its own such steps after the semilocal functional's, from that one's geometry and force constants wherever it has settled the cell."], "caution": "Some of these results are doubtful; see the notes after them.", "values": {"barrier_eV": 0.28, "path_crosses_the_crystal": "along b", "hops_calculated_in_DFT": [{"between": "form A and form A", "atoms_move_by_Å": [1.98, 1.24, 1.23], "saddle_above_the_lowest_form_eV": 0.28}], "neighbours_of_the_atom_that_moves_farthest": {"at_the_limiting_saddle": "6 B at 2.10 to 2.37 Å and 3 Mg at 2.50 to 2.80 Å", "nearest_other_atom_there": "B at 2.66 Å", "nearest_B_there_had_they_not_moved": "1.89 to 2.41 Å"}, "size_correction_in_the_barrier_eV": 0.06, "by_the_learned_potential_alone": {"barrier_eV": 0.31, "energies_along_the_limiting_hop_without_size_correction_eV": [0.0, 0.12, 0.22, 0.25, 0.23, 0.12, 0.0], "limiting_hop_bows_by_Å": 0.5}}, "structure": {"cell": {"a": 5.484, "b": 4.38, "c": 7.398}, "sites": [["Mg", "4c", 0.0431, 0.25, 0.1387], ["B", "4c", 0.0521, 0.25, 0.6478], ["B", "4c", 0.2214, 0.25, 0.8477], ["B", "8d", 0.1328, 0.0581, 0.4372]], "relaxed_in": "r²SCAN", "starting_structure": "a measured one from the Crystallography Open Database"}, "ground_state": {"method": "r²SCAN", "program": "dft", "energy_above_hull_meV_per_atom": 0, "magnetic_order": "none"}, "notes_on_the_results": {"notes": ["As the potential relaxes it, without DFT, the interstitial can rest in several forms. Form A is a pair of Mg atoms 2.40 Å apart, in place of one on a site of Mg. Form B, which is 0.80 eV higher, is a pair of Mg atoms 2.37 Å apart, in place of one on a site of Mg.", "For comparison, r²SCAN by the DFT code puts the limiting saddle 0.32 eV above the same form of the interstitial, with the same correction for the cell's size, where HSE06 has 0.28.", "With the interstitial at rest the supercell has a filled level that doesn't lie clearly below the crystal's conduction band, so the interstitial itself may be charged. A band's carriers are described poorly by so few k-points, which can shift the barrier.", "The supercell's net moment is 0.6 μB with the interstitial at rest, and 0.2 at the saddle. Each was started from one pattern of spins, and other states of the spins or orbitals, which weren't searched, could shift the barrier.", "On the interstitial as r²SCAN had relaxed it, HSE06 found forces of 0.09 eV/Å (rms), and took 1 step, which moved atoms by up to 0.04 Å. On the saddle as r²SCAN had relaxed it, HSE06 found forces of 0.09 eV/Å (rms), and took 1 step, which moved atoms by up to 0.02 Å.", "In the supercell the potential has 0.25 eV for the saddle that limits its own easiest path, and on the same structures, with no atom moved, a second potential, PET-OMat, has 0.19 eV.", "The search follows a limited number of forms and hops, and can miss a lower path. Of 11 candidate hops, 5 were followed to a saddle.", "The remaining notes are on the crystal's structure and ground state.", "In r²SCAN, a gap as narrow as this crystal's is often half the real one, or less."]}, "run_times": {"this_property": ["HSE06 single point (20 atoms, 54 k-points): 12 s on 16 vCPUs (AMD EPYC).", "r²SCAN single point (20 atoms, 54 k-points): 3 s on 4 vCPUs (AMD EPYC).", "r²SCAN single point, 5 runs (81 atoms, 9 k-points, spin-polarised): 27 to 30 s each on 16 vCPUs (AMD EPYC), summing to 2.4 min.", "The learned potential PET-MAD, relaxations and nudged elastic bands for an interstitial's hops (81 atoms, at least 5 paths, minima and saddles relaxed again with 321 atoms): 5.7 min on 16 vCPUs (Intel Xeon).", "The learned potential PET-MAD, finite-difference Hessian to precondition DFT's steps, 2 runs (81 atoms): 56 to 59 s each on 4 vCPUs (Intel Xeon).", "HSE06 single point, 4 runs (81 atoms, 9 k-points, spin-polarised): 26 to 36 min each on 16 vCPUs (AMD EPYC), summing to 2.1 h.", "Together these used 36 vCPU-hours."]}}